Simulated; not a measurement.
{"formula": "Ca4RhSn", "space_group": "C2/c", "property": "magnetic moments under pressure", "method": {"name": "r²SCAN, from cells of slightly less and more volume with the shape and atoms relaxed, at 0 K", "program": "dft", "known_error": "In our tests of r²SCAN on three strongly magnetic metals, the net moment's fall with pressure was within 12% of the measured one in two of them, but three times too small in YFe₂, and in 29 crystals whose d ln m/d ln V was 1 or more, another meta-GGA found no magnetic order in half, and typically differed by a factor of two in the rest."}, "notes": ["The values leave out spin–orbit coupling."], "caution": "Some of these results are doubtful; see the notes after them.", "structure": {"cell": {"a": 9.239, "b": 13.961, "c": 6.262, "beta": 116.82}, "sites": [["Ca", "8f", 0.1151, 0.1684, 0.0728], ["Ca", "8f", 0.2146, 0.4373, 0.3147], ["Rh", "4e", 0, 0.0025, 0.25], ["Sn", "4e", 0, 0.6357, 0.25]], "relaxed_in": "r²SCAN", "starting_structure": "a calculated one from the Alexandria database"}, "values": {"log_moment_slope_with_log_volume": -2.86, "hydrostatic_bulk_modulus_GPa": 28.2}, "ground_state": {"method": "r²SCAN", "program": "dft", "energy_above_hull_meV_per_atom": 38, "magnetic_order": "ferromagnetic", "kind_of_order_is_decided_in_this_method": false}, "notes_on_the_results": {"notes": ["With 2% less and more volume (steps of 0.02 in ln V), and the shape and atoms relaxed, in the same magnetic order, the pressure changes by +0.58 and −0.54 GPa, which is a bulk modulus of 28.2 GPa. Each 1% of volume changes a by 0.40%, b by 0.34% and c by 0.54%, and the angles too.", "The integral of the spin density's size, which is 0.07 μB per atom, changes by +5.61% when squeezed and by −5.84% when stretched, so d ln m/d ln V is −2.86. The net moment changes by +0.027 and −0.025 μB per formula unit.", "Its elastic constants didn't settle whether the structure is mechanically stable, and these results are for it with its symmetry kept.", "The remaining notes are on the crystal's structure and ground state.", "The magnetic order is undecided, since a rougher run with opposed spins, which are slight within the atomic spheres, ended near or below parallel spins and wasn't followed up. DFT often gives a metal weak moments that the real one lacks, so this one's may not be real."]}, "run_times": {"this_property": ["r²SCAN relaxation in a fixed cell, 9 runs (12 atoms, 288 k-points, spin-polarised): from 70 s (1 step) to 2.5 min (2 steps) on 16 vCPUs (Intel Xeon), summing to 18 min."]}}